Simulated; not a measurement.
{"formula": "Sr3Cu2Ga4", "space_group": "C2/m", "property": "Bader charges", "method": {"name": "r²SCAN, with Bader's analysis of the density", "program": "our DFT code", "known_error": "In our tests on over 100 crystals, our DFT code's and VASP's mean charges of an element differed by 0.01 e in the median, and by about 0.3 e at most, in perchlorates, where our DFT code's match a calculation with all the electrons."}, "notes": ["A Bader charge is not an oxidation state: in a salt it's usually smaller, and in an alloy it also counts how the atoms share the space.", "Our own script averages the atoms' charges, and gives any maximum of the density on a bond between two like atoms of a non-metal or metalloid to those atoms.", "Electrons between the atoms, as in an electride, count as an atom's unless the density has a maximum there."], "caution": "The crystal's structure or ground state is in some doubt; see the notes after the results.", "structure": {"cell": {"a": 11.779, "b": 4.293, "c": 8.832, "beta": 99.16}, "sites": [["Sr", "2a", 0, 0, 0], ["Sr", "4i", 0.3307, 0, 0.3341], ["Cu", "4i", 0.3888, 0, 0.7225], ["Ga", "4i", 0.0557, 0, 0.3875], ["Ga", "4i", 0.2787, 0, 0.9413]], "relaxed_in": "r²SCAN", "starting_structure": "a calculated one from the Alexandria database"}, "values": {"mean_charges_e": {"Sr": 1.37, "Cu": -0.65, "Ga": -0.7}, "mean_basin_volumes_Å3": {"Sr": 20.4, "Cu": 23.8, "Ga": 27.9}}, "ground_state": {"method": "r²SCAN", "program": "our DFT code", "energy_above_hull_meV_per_atom": 51, "magnetic_order": "antiferromagnetic"}, "notes_on_the_results": {"notes": ["The remaining notes are on the crystal's structure and ground state.", "Only some starts reach its moments, and DFT often gives such a metal moments that the real one lacks, so this one's may not be real."]}, "run_times": {"this_property": ["Our DFT code, r²SCAN single point with Bader charges, 2 runs (9 atoms, 450 k-points, spin-polarised): 1.9 to 3.0 min each on 16 vCPUs (AMD EPYC)."]}}